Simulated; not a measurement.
{"formula": "FrAcO2", "space_group": "P6_3/mmc", "property": "electric field gradients and quadrupole couplings", "method": {"name": "r²SCAN", "program": "dft", "known_error": "In our tests on 74 crystals, 83 quadrupole couplings of various elements lay typically 10% from the measured ones, and within 25% four times in five, though small ones can be far off."}, "notes": ["The gradients are for atoms at rest. Vzz is the tensor's principal value of largest size. A coupling is the size of eQVzz/h, for the isotope's tabulated quadrupole moment Q (Stone, IAEA, INDC(NDS)-0833, 2021).", "We haven't compared a gradient at Fr and Ac with measurement, so the known error doesn't cover it.", "The values leave out spin–orbit coupling.", "The remaining notes are on the crystal's structure and ground state.", "Nearly all the compounds of Fr from which the hull is built are copies of like elements' compounds, so a missing competing phase is likelier than usual.", "The gap in r²SCAN is typically 20 to 30% too narrow, by our tests.", "With spin–orbit coupling a gap in r²SCAN is usually too narrow, so it needn't be nearer the real one than the gap without."], "values": {"sites": {"Fr": {"Vzz_1e21_V_per_m2": -40.5, "asymmetry": 0.0}, "Ac": {"Vzz_1e21_V_per_m2": 49.0, "asymmetry": 0.0}, "O": {"Vzz_1e21_V_per_m2": 0.98, "asymmetry": 0.0, "Vzz_axis": "along c", "isotope": "17O", "quadrupole_coupling_size_MHz": 0.609, "highest_NQR_line_MHz": 0.183}}}, "structure": {"cell": {"a": 3.924, "c": 14.115}, "sites": [["Fr", "2c", "1/3", "2/3", 0.25], ["Ac", "2a", 0, 0, 0], ["O", "4f", "1/3", "2/3", 0.5854]], "relaxed_in": "r²SCAN", "starting_structure": "a guess, made by putting other elements into another crystal's structure, with its cell estimated from like compounds, by learned potentials and a fit to DFT's volumes"}, "ground_state": {"method": "r²SCAN", "program": "dft", "energy_above_hull_meV_per_atom": 0, "magnetic_order": "none"}, "notes_on_the_results": {"notes": ["By Löwdin's projections, O's p orbital along the axis of Vzz holds 1.68 electrons, and the two across it 1.66 each on average. These counts move charge from anions to cations, so they compare only between sites with like neighbours, and to about 0.03 electron. In our tests an imbalance of under 0.2 electron followed the gradient poorly."]}, "run_times": {"this_property": ["r²SCAN single point with electric field gradients (8 atoms, 300 k-points): 9 s on 4 vCPUs (Intel Xeon).", "r²SCAN single point (8 atoms, 300 k-points): 24 s on 4 vCPUs (Intel Xeon).", "Together these used 2.2 vCPU-minutes."]}}